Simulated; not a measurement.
{"formula": "La2FeAgC", "space_group": "P4/mmm", "property": "plasma frequency and Fermi velocity", "method": {"name": "r²SCAN", "program": "The DFT code and BoltzTraP2 26.3.1", "known_error": "In our tests on 28 metals, its plasma frequencies missed the measured ones by 13% in the median and were mostly too high, most of all in the magnets Fe and FeSn, at 1.7 and 2.6 times the measured."}, "notes": ["BoltzTraP2 interpolated the bands from 245 irreducible k-points. The sums over the Fermi surface are at 300 K, without spin–orbit coupling. The plasma frequency is Drude's, unscreened. All electrons are taken to have one mean free path λ, which isn't calculated. Correlations that make electrons heavier are left out.", "These are the figures of the magnetic order that is given, and can change much with that order.", "The remaining notes are on the crystal's structure and ground state.", "r²SCAN puts the magnetic metals Cr, Fe and Co too low in energy beside many of their compounds, so one that has been made can seem unstable, most of all where that element is among its competing phases.", "r²SCAN can give a metal moments that are too large, or that the real one lacks, and can choose the wrong order."], "values": {"plasma_frequency_eV": 2.28, "rms_fermi_velocity_1e5_m_per_s": 2.77, "resistivity_times_mean_free_path_1e-16_ohm_m2": 29.7, "lowest_plasma_frequency_eV": 2.26, "highest_plasma_frequency_eV": 2.31, "resistivity_times_mean_free_path_along_best_axis_1e-16_ohm_m2": 28.1, "resistivity_times_mean_free_path_along_worst_axis_1e-16_ohm_m2": 33.6}, "structure": {"cell": {"a": 5.385, "c": 3.777}, "sites": [["La", "2e", 0, 0.5, 0.5], ["Fe", "1a", 0, 0, 0], ["Ag", "1c", 0.5, 0.5, 0], ["C", "1b", 0, 0, 0.5]], "relaxed_in": "r²SCAN", "starting_structure": "a calculated one from the Open Quantum Materials Database"}, "ground_state": {"method": "r²SCAN", "program": "dft", "energy_above_hull_meV_per_atom": 22, "magnetic_order": "antiferromagnetic"}, "notes_on_the_results": {"notes": ["The plasma frequency is 2.26 eV in the ab plane and 2.31 along c, with a root mean square of 2.28. On their own k-mesh, these sums have 0.57 states per eV and atom at the Fermi level.", "The resistivity times λ is 28.1 × 10⁻¹⁶ Ω m² in the ab plane and 33.6 along c, with a harmonic mean of 29.7."]}, "run_times": {"this_property": ["r²SCAN single point with band energies, 5 runs (10 atoms, 392 k-points, spin-polarised): from 9 s (bands at 48 k-points) to 33 s (bands at 320 k-points) on 16 vCPUs (AMD EPYC), summing to 2.0 min.", "BoltzTraP2, band interpolation and Boltzmann transport, 3 runs (10 atoms, 10 bands): from 4 s (48 irreducible k-points) to 5 s (245 irreducible k-points) on 4 vCPUs (AMD EPYC), summing to 13 s.", "Together these used 33 vCPU-minutes."]}}